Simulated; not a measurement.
{"material": "amorphous SiO₂/largely crystalline HfO₂ with an oxide layer of 50% Li and 50% Ti", "family": "dipole layers between amorphous silica and largely crystalline hafnia", "design": {"dopant": "Li", "codopant": "Ti", "share": 50}, "added_cations_1e14_per_cm2": {"Li": 3.63, "Ti": 3.63}, "method": "Learned potentials made this structure. NEP89 quenched the two films, and PET-MAD relaxed them, and then, with every mass set to 25 u, melted the middle of the stack at 5000 K, held it at 3200 K for 4.5 ps, cooled it to 1400 K in 9 ps and then to 100 K, and relaxed it. r²SCAN at 500 eV (PAW, Γ point, dipole correction) then relaxed it for up to 12 steps, towards 0.12 eV/Å. Atoms tagged 0 stayed where the potentials put them, and those tagged 2 moved as one body. The undoped stacks' and crystalline oxides' values were calculated beforehand in the DFT code, with the same PAW files. A threshold shift is the vacuum step of a blank, which is the same stack with a layer of HfO₂, less this stack's.", "check_against_measurements": "This method missed its check: for six elements, differences between mean shifts were 0.32 V off, where 0.25 was allowed and predicting no change gives 0.44. That supports a large change's direction, and not its size. The other quantities are unchecked. No measured shift was compared for Li. Measured with Ti alone, in other stacks: about +0.25 V for 1 nm of its oxide (Maeng et al., Applied Physics Letters 96, 082905, 2010).", "limits": "There is no silicon channel, gate metal or fixed charge, and the layer was put at the interface by hand. The potentials have no explicit long-range electrostatics. PET-MAD's energies favour large dipoles more than r²SCAN's do, so it probably exaggerates differences between layers. The slab's free faces can set its gap. The melt's height is fixed by an assumed volume for each oxide, which the added thickness mostly repeats.", "note": "This is one small glass. Its step scatters from glass to glass by 0.6 to 1.2 V, depending on the layer, so only the mean of many is a prediction. A state's shares are as the DFT code divides it among the atoms, and another division would give other shares.", "zero_of_the_shifts": "The blank only adds HfO₂ to HfO₂, which should shift nothing, yet its vacuum step lies 0.26 ± 0.05 V from that of the stack with no layer, for an unknown cause. So the zero of these shifts is unsure by about that much, and those from the blank were mostly more negative than the measured ones.", "threshold_shift_of_all_cells_V": {"mean": -0.652, "standard_error": 0.075, "cells": 128, "mean_from_the_stack_with_no_layer": -0.387}, "r2SCAN": {"vacuum_step_hafnia_less_silica_eV": -0.65, "slab_gap_eV": 2.78, "highest_filled_state_shares": {"Si": 0.0, "O": 0.95, "Hf": 0.05, "Ti": 0.0, "Li": 0.0}, "lowest_empty_state_shares": {"Si": 0.01, "O": 0.21, "Hf": 0.01, "Ti": 0.77, "Li": 0.0}, "threshold_shift_V": -0.89, "largest_force_left_eV_per_angstrom": 0.093, "dopants": {"Li": {"effective_coordination_number": 3.64, "oxygen_bond_angstrom": 1.959, "share_of_its_oxygens_on_Si": 0.31, "share_of_its_oxygens_on_Hf": 0.85}, "Ti": {"effective_coordination_number": 3.98, "oxygen_bond_angstrom": 1.833, "share_of_its_oxygens_on_Si": 0.5, "share_of_its_oxygens_on_Hf": 0.56}}, "Si_O_Si_bridges": 42, "oxygens_on_one_Si": 12, "O_O_bonds": 0}, "structure_from_the_learned_potentials": {"cell_angstrom": [10.5, 10.5, 29.0], "elements": "Si O Si O O O O Si Si Si O Si Si O O O O O Si O O O Si Si O O Si O O Si Si O Si O O O O O Si O O Si O O O O O Si Si O O O O Si Si O O O O O O Si Si O O O O Si O Si O O O Hf Hf O Hf Hf O Hf Hf O O O O O O O O O Hf Hf Hf O O O O O O O Hf Hf Hf Hf O O O O Hf O O O Hf O O Hf O O O O O Hf O O O O O Hf O O O O Hf O Hf Hf Hf Hf O O O O O Hf O Ti Ti Ti O O Li Ti O O Li Li O O O O Li O", "tags": "111110010000110110011101010101100001001110000101001011000001110010111011222111211211211111222111121211121212111112122212112122121112111112111221111111111111111111", "positions_angstrom": [[6.485, 6.895, 10.072], [9.079, 1.579, 12.316], [0.512, 5.323, 12.878], [3.59, 1.146, 12.534], [7.249, 0.292, 10.254], [4.228, 0.771, 6.396], [3.615, 0.023, 8.751], [0.159, 5.187, 10.004], [8.544, 1.323, 6.512], [1.654, 8.799, 7.017], [7.317, 7.693, 6.494], [6.32, 3.353, 6.549], [7.774, 4.396, 11.142], [7.034, 3.158, 10.442], [10.498, 6.438, 8.938], [6.887, 5.756, 11.19], [9.198, 4.598, 10.395], [3.289, 8.769, 6.847], [4.272, 9.977, 7.366], [6.868, 8.296, 10.76], [9.15, 2.626, 14.74], [8.577, 8.498, 14.67], [1.027, 1.058, 6.228], [5.701, 2.978, 9.552], [3.034, 5.487, 8.413], [4.658, 1.985, 10.251], [7.544, 6.204, 7.136], [6.79, 10.068, 12.826], [8.376, 9.32, 8.377], [3.847, 0.793, 10.986], [5.457, 7.118, 15.502], [3.107, 3.1, 7.523], [0.102, 6.146, 7.358], [7.594, 2.522, 5.964], [7.888, 10.376, 6.097], [7.999, 3.948, 12.713], [9.104, 5.886, 6.829], [1.35, 9.315, 8.558], [2.356, 1.05, 13.581], [9.89, 0.282, 10.261], [0.813, 5.774, 11.351], [2.081, 4.222, 8.058], [1.308, 1.248, 7.833], [0.946, 4.78, 7.05], [2.177, 1.953, 5.45], [0.088, 3.765, 12.929], [8.712, 1.345, 8.157], [6.431, 9.795, 11.272], [7.343, 9.203, 7.097], [6.665, 4.953, 6.556], [6.666, 6.041, 15.273], [1.139, 9.95, 5.97], [4.832, 9.992, 11.022], [4.02, 5.63, 9.73], [8.544, 0.18, 9.281], [5.803, 9.532, 7.488], [6.145, 2.661, 8.027], [0.892, 7.412, 6.708], [7.179, 6.339, 8.715], [9.856, 6.313, 13.422], [1.158, 4.007, 9.419], [9.213, 2.929, 13.185], [2.012, 0.276, 8.945], [4.918, 3.121, 5.712], [3.572, 5.577, 11.314], [10.025, 1.533, 5.868], [2.243, 0.732, 10.47], [10.172, 0.432, 11.897], [5.024, 4.416, 9.501], [3.613, 2.255, 6.222], [4.903, 6.988, 9.686], [5.262, 1.0, 14.768], [1.858, 9.578, 21.702], [8.864, 7.906, 22.832], [0.125, 5.47, 21.223], [10.41, 5.994, 19.227], [8.833, 2.494, 20.609], [8.296, 2.398, 16.537], [8.874, 4.48, 21.729], [1.954, 7.484, 18.928], [5.281, 7.784, 19.034], [7.115, 6.661, 22.96], [1.92, 5.63, 17.81], [7.296, 0.908, 20.466], [5.362, 1.514, 22.406], [1.853, 3.153, 18.58], [8.855, 9.656, 18.151], [4.775, 4.103, 13.614], [2.406, 7.888, 16.884], [5.526, 1.478, 18.93], [3.605, 0.178, 22.239], [7.106, 0.178, 22.25], [5.362, 7.914, 22.825], [7.039, 8.724, 19.48], [3.671, 3.541, 20.214], [5.311, 6.909, 17.137], [10.497, 10.064, 16.177], [3.617, 9.1, 23.542], [8.646, 4.2, 17.517], [8.865, 1.51, 22.422], [10.482, 0.399, 18.137], [4.452, 2.754, 15.381], [3.841, 0.397, 18.399], [3.625, 5.473, 21.222], [3.762, 6.081, 19.301], [1.864, 1.514, 22.404], [7.081, 6.157, 19.27], [1.853, 7.007, 21.025], [6.939, 5.3, 17.371], [3.356, 1.006, 20.318], [8.553, 1.641, 18.512], [4.136, 6.712, 14.55], [1.828, 2.619, 20.616], [5.375, 4.487, 21.719], [0.533, 4.838, 15.947], [0.104, 0.176, 22.249], [5.355, 7.006, 21.019], [3.614, 6.659, 22.963], [6.558, 3.36, 15.92], [0.11, 9.096, 23.55], [2.418, 10.219, 14.53], [7.061, 0.08, 18.557], [7.104, 9.099, 23.55], [3.501, 8.766, 19.3], [1.874, 4.484, 21.72], [0.115, 6.655, 22.969], [7.167, 3.512, 20.276], [7.13, 5.47, 21.222], [0.01, 3.56, 20.126], [3.872, 2.158, 17.165], [10.044, 9.42, 12.447], [5.364, 9.579, 21.69], [3.563, 4.224, 18.081], [0.359, 8.636, 18.948], [0.235, 4.281, 17.887], [8.891, 7.699, 18.982], [5.446, 2.597, 20.619], [1.861, 7.91, 22.83], [3.52, 4.596, 16.064], [5.743, 8.664, 15.16], [0.187, 1.014, 20.26], [8.868, 7.003, 21.024], [8.858, 9.574, 21.704], [2.069, 6.118, 15.793], [1.998, 0.031, 17.591], [6.481, 10.242, 14.677], [1.633, 9.412, 15.955], [3.786, 5.441, 13.141], [1.963, 5.429, 13.667], [5.335, 9.663, 17.856], [8.429, 6.75, 15.387], [9.998, 8.161, 13.771], [8.41, 6.956, 17.236], [0.975, 7.84, 14.887], [6.7, 4.424, 14.237], [8.782, 9.326, 16.3], [0.973, 1.023, 12.704], [5.513, 4.252, 18.254], [10.429, 2.254, 17.067], [2.534, 2.326, 14.561], [0.784, 2.897, 15.357], [7.488, 0.458, 16.228]]}, "structure_after_r2SCAN": {"cell_angstrom": [10.5, 10.5, 29.0], "elements": "Si O Si O O O O Si Si Si O Si Si O O O O O Si O O O Si Si O O Si O O Si Si O Si O O O O O Si O O Si O O O O O Si Si O O O O Si Si O O O O O O Si Si O O O O Si O Si O O O Hf Hf O Hf Hf O Hf Hf O O O O O O O O O Hf Hf Hf O O O O O O O Hf Hf Hf Hf O O O O Hf O O O Hf O O Hf O O O O O Hf O O O O O Hf O O O O Hf O Hf Hf Hf Hf O O O O O Hf O Ti Ti Ti O O Li Ti O O Li Li O O O O Li O", "tags": "111110010000110110011101010101100001001110000101001011000001110010111011222111211211211111222111121211121212111112122212112122121112111112111221111111111111111111", "positions_angstrom": [[6.471, 6.912, 10.062], [8.952, 1.537, 12.244], [0.34, 5.253, 12.845], [3.49, 1.132, 12.531], [7.227, 0.292, 10.222], [4.228, 0.771, 6.396], [3.615, 0.023, 8.751], [0.122, 5.166, 9.984], [8.544, 1.323, 6.512], [1.654, 8.799, 7.017], [7.317, 7.693, 6.494], [6.32, 3.353, 6.549], [7.732, 4.399, 11.103], [7.007, 3.156, 10.408], [10.498, 6.438, 8.938], [6.865, 5.768, 11.167], [9.151, 4.575, 10.34], [3.289, 8.769, 6.847], [4.272, 9.977, 7.366], [6.831, 8.313, 10.768], [8.935, 2.546, 14.67], [8.378, 8.393, 14.568], [1.027, 1.058, 6.228], [5.667, 2.986, 9.543], [3.034, 5.487, 8.413], [4.622, 2.005, 10.256], [7.544, 6.204, 7.136], [6.71, 10.144, 12.798], [8.376, 9.32, 8.377], [3.808, 0.812, 10.992], [5.226, 7.111, 15.394], [3.107, 3.1, 7.523], [0.102, 6.146, 7.358], [7.594, 2.522, 5.964], [7.888, 10.376, 6.097], [7.88, 3.93, 12.671], [9.104, 5.886, 6.829], [1.35, 9.315, 8.558], [2.22, 1.028, 13.537], [9.884, 0.27, 10.226], [0.724, 5.741, 11.351], [2.081, 4.222, 8.058], [1.308, 1.248, 7.833], [0.946, 4.78, 7.05], [2.177, 1.953, 5.45], [-0.054, 3.688, 12.878], [8.712, 1.345, 8.157], [6.39, 9.82, 11.248], [7.343, 9.203, 7.097], [6.665, 4.953, 6.556], [6.409, 6.011, 15.153], [1.139, 9.95, 5.97], [4.792, 10.012, 11.005], [4.004, 5.647, 9.725], [8.544, 0.18, 9.281], [5.803, 9.532, 7.488], [6.145, 2.661, 8.027], [0.892, 7.412, 6.708], [7.179, 6.339, 8.715], [9.652, 6.221, 13.344], [1.145, 4.002, 9.408], [9.058, 2.873, 13.129], [2.012, 0.276, 8.945], [4.918, 3.121, 5.712], [3.473, 5.604, 11.269], [10.025, 1.533, 5.868], [2.222, 0.756, 10.452], [10.061, 0.397, 11.869], [5.004, 4.428, 9.502], [3.613, 2.255, 6.222], [4.893, 6.998, 9.669], [4.988, 0.989, 14.728], [1.539, 9.552, 21.582], [8.545, 7.881, 22.712], [-0.194, 5.444, 21.104], [10.08, 5.966, 19.115], [8.512, 2.471, 20.49], [8.035, 2.368, 16.451], [8.554, 4.455, 21.609], [1.662, 7.482, 18.829], [4.982, 7.766, 18.921], [6.795, 6.636, 22.84], [1.608, 5.611, 17.728], [6.973, 0.892, 20.352], [5.043, 1.488, 22.286], [1.55, 3.118, 18.471], [8.555, 9.625, 18.043], [4.578, 4.086, 13.545], [2.139, 7.867, 16.8], [5.223, 1.455, 18.817], [3.286, 0.153, 22.119], [6.787, 0.152, 22.13], [5.042, 7.889, 22.705], [6.731, 8.702, 19.378], [3.356, 3.517, 20.103], [5.05, 6.903, 17.018], [10.223, 10.0, 16.069], [3.297, 9.075, 23.422], [8.358, 4.169, 17.416], [8.545, 1.485, 22.302], [10.194, 0.354, 18.036], [4.224, 2.77, 15.329], [3.549, 0.388, 18.293], [3.306, 5.447, 21.102], [3.462, 6.064, 19.183], [1.544, 1.489, 22.284], [6.771, 6.135, 19.144], [1.534, 6.982, 20.905], [6.65, 5.265, 17.255], [3.045, 0.984, 20.2], [8.241, 1.615, 18.405], [3.904, 6.722, 14.459], [1.512, 2.593, 20.503], [5.056, 4.461, 21.599], [0.261, 4.793, 15.843], [-0.216, 0.151, 22.129], [5.036, 6.981, 20.9], [3.295, 6.634, 22.843], [6.305, 3.345, 15.82], [-0.209, 9.071, 23.43], [2.238, 10.198, 14.482], [6.759, 0.042, 18.45], [6.785, 9.074, 23.43], [3.202, 8.75, 19.209], [1.554, 4.459, 21.6], [-0.204, 6.63, 22.849], [6.85, 3.49, 20.16], [6.81, 5.445, 21.102], [-0.304, 3.531, 20.013], [3.577, 2.15, 17.072], [9.88, 9.387, 12.385], [5.044, 9.554, 21.57], [3.257, 4.208, 17.998], [0.059, 8.617, 18.847], [-0.065, 4.259, 17.792], [8.585, 7.671, 18.868], [5.136, 2.57, 20.508], [1.541, 7.884, 22.71], [3.266, 4.6, 15.982], [5.553, 8.641, 15.034], [-0.125, 0.977, 20.136], [8.548, 6.978, 20.904], [8.539, 9.548, 21.584], [1.799, 6.089, 15.724], [1.705, 0.007, 17.485], [6.231, 10.268, 14.612], [1.373, 9.38, 15.868], [3.587, 5.426, 13.097], [1.773, 5.374, 13.644], [5.028, 9.642, 17.737], [8.192, 6.669, 15.268], [9.788, 8.082, 13.669], [8.129, 6.93, 17.118], [0.761, 7.794, 14.775], [6.478, 4.389, 14.127], [8.508, 9.25, 16.195], [0.863, 0.985, 12.635], [5.211, 4.23, 18.131], [10.142, 2.211, 16.985], [2.328, 2.325, 14.488], [0.542, 2.847, 15.288], [7.227, 0.426, 16.13]]}, "run_times": ["melt and quench of 2 cells with the learned potential PET-MAD, 64 runs (162 atoms): 2,114 to 5,623 s each on 4 vCPUs (AMD EPYC, Intel Xeon).", "r²SCAN relaxation, 128 runs (162 atoms): 72 to 1,006 s each on 16 vCPUs (AMD EPYC, Intel Xeon).", "HSE06 single point, 4 runs (162 atoms): 407 to 1,090 s each on 16 vCPUs (AMD EPYC, Intel Xeon)."]}